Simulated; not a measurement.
{"formula": "TbCoH6", "space_group": "R-3m", "property": "relaxed structure and formation energy", "method": {"name": "r²SCAN", "program": "our DFT code", "known_error": "On compounds of trivalent lanthanides with 4f in the core in our tests, it missed measured volumes by 1.5% and five formation enthalpies by 0.1 eV per atom on average. Its competing phases and elements may have used any of our builds. Put on one zero, their energies agreed within 0.13 meV per atom in nine of ten, but about one magnetic run in fifty ended in another state."}, "notes": ["A learned potential took the relaxation's first steps, and DFT finished it. No distortion of lower symmetry was looked for, except any that an order of spins or orbitals brings, so the crystal may be unstable against one.", "The hull is built from a list of measured and predicted phases of these elements, in the same method. Most of those were relaxed by a learned potential and then loosely by DFT, which in a few left the potential's cell as it was.", "The formation energy leaves out zero-point energy, which matters with so much hydrogen.", "Our list of phases has no other structure of this formula, so none was compared.", "Tb is calculated as trivalent, with its 4f electrons held in the core, so their moment and levels are left out. Its PAW file is pslibrary's, regenerated with an added f projector that was set by agreement with VASP.", "Holding 4f in the core leaves false steps in formation energy from one lanthanide to the next. The energy above the hull mostly cancels these steps. A frozen 4f shell overstates the lanthanides' contraction. In our r²SCAN tests against measured cells, insulators' volumes were typically 2% too large with Pr or Nd and 1 to 2% too small with Dy to Tm, against 0.5% too large with Y, La or Lu.", "The gap in r²SCAN is typically 20 to 30% too narrow, by our tests."], "structure": {"cell": {"a": 4.301, "c": 11.044}, "sites": [["Tb", "3a", 0, 0, 0], ["Co", "3b", 0, 0, 0.5], ["H", "18h", 0.165, 0.835, 0.2417]], "relaxed_in": "r²SCAN", "before_relaxation": {"source": "a calculated one from the Alexandria database", "space_group": "R-3m", "cell": {"a": 4.297, "c": 10.901}, "sites": [["Tb", "3a", 0, 0, 0], ["Co", "3b", 0, 0, 0.5], ["H", "18h", 0.1617, 0.8383, 0.2423]]}}, "values": {"formation_energy_eV_per_atom": -0.416, "energy_above_hull_meV_per_atom": 0, "band_gap_eV": 1.9, "gap_is_direct": false, "least_direct_gap_eV": 2.33, "density_g_per_cm3": 6.3, "volume_Å3_per_atom": 7.37, "magnetic_order_without_4f_moments": "none", "dimensions_of_bonding": 3, "is_polar": false, "nearest_neighbours_Å": {"Co–H": 1.5, "Tb–H": 2.38}, "neighbours": {"Tb": "12 H at 2.38 Å and 6 Co at 3.09 Å", "Co": "6 H at 1.50 Å and 6 Tb at 3.09 Å [CoH₆ octahedron]", "H": "1 Co at 1.50 Å and 2 Tb at 2.38 Å"}, "lowest_mixture_of_other_formulas": [{"formula": "TbCoH5", "space_group": "Cmcm", "share_of_atoms": 0.875, "formation_energy_eV_per_atom": -0.474, "structure_is_by_analogy": true}, {"formula": "H2", "share_of_atoms": 0.125}], "energy_above_that_mixture_meV_per_atom": -1}, "notes_on_the_results": {"notes": ["Through its 12 H, Tb shares edges with 6 Tb and 6 Co. Through its 6 H, Co shares edges with 6 Tb.", "The formation energy is relative to hcp Tb (taken without spin, though weak 5d moments would lower that metal by about 20 meV per atom in r²SCAN with 4f frozen), ferromagnetic fcc Co (lower in r²SCAN than its usual form) and H₂ molecules.", "The relaxed crystal is itself among the listed phases, one from Alexandria.", "No moments survive from a start with parallel spins.", "The band gap is indirect, from Γ to the zone-boundary point k = (0, 0.5, 1). The least direct gap lies at a point near k = (0, 0.42, 0.83). Here k is in the reciprocal axes of the conventional cell."]}, "run_times": {"relaxation_and_ground_state": ["The learned potential PET-OMat, first guess at the structure, which DFT may not use (8 atoms): 8 s on 4 vCPUs (Intel Xeon).", "Our DFT code, r²SCAN single point, 2 runs (8 atoms): 7 s (196 k-points, spin-polarised) and 7 s (9×9×9 k-mesh) on 4 vCPUs (Intel Xeon).", "Our DFT code, r²SCAN relaxation (8 atoms, 196 k-points, 8 steps): 10 s on 4 vCPUs (Intel Xeon).", "Our DFT code, r²SCAN single point with band energies, 2 runs (8 atoms, 162 k-points): 4 s (bands at 21 k-points) and 7 s (bands at 112 k-points) on 4 vCPUs (Intel Xeon).", "Together these used 2.9 vCPU-minutes."]}}